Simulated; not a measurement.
{"series": "Core levels of the products of the adsorption of the dimethylaminosilanes on bare Rh(111)", "what_changes": "the number of amino groups", "about": "These values are gathered from the members' own records, and the series may have further members that aren't given here. A pair of members is compared in the methods that have both. The methods disagree on it if two put it in opposite orders, each by more than any stated margin, and it's otherwise too close to tell if one is within that margin. Signs are counted likewise. A percentage is null where the mean size is within the margin. Agreement between methods doesn't show that they're right.", "quantities": [{"quantity": "Si 2p3/2 binding energy from the Fermi level, in eV", "methods_and_checks": ["Plane-wave PAW DFT in VASP 6.6.1, as the difference of total energies with and without a core hole, corrected on a surface for the hole's periodic images. Each functional takes the same structure, which r²SCAN+rVV10 in our DFT code relaxed, mostly from a learned potential's proposal. Each element's binding energies are tied to one measured line, so the functionals' agreement on their size shows little, and it's their changes between members that test them. The runs have a frozen core, and on our test molecules r²SCAN's 2p shifts of Al, Si, P and S were on average 6 to 7% larger than all-electron PySCF's, by up to 0.6 eV, and some metals' were off by as large a share or more. A small shift whose initial- and final-state parts nearly cancel can be off by a larger one. A member with unlike atoms of an element gives the sort that its note names. Unless the quantity names an element, that atom can be of another element from one member to the next, as the one that binds comes first. Outside metals each face has its own zero, its vacuum level, so a change of binding energy between faces includes that of their potentials, and spectra wouldn't show it as it stands. Members can differ in their site and coverage, and their own records have the known errors."], "members": [{"member": "SiH4", "note": "2p3/2 of Si in SiH, bonded to H, and to 3 Rh of the surface; its sort is unchecked against measurements", "r²SCAN": 99.09, "RPBE": 99.17, "PBEsol": 99.27}, {"member": "SiH3(NMe2)", "note": "2p3/2 of Si in C2H6NSi, bonded to N, and to 3 Rh of the surface; its sort is unchecked against measurements", "r²SCAN": 99.34, "RPBE": 99.4, "PBEsol": 99.48}, {"member": "SiH2(NMe2)2", "note": "2p3/2 of Si in C4H12N2Si, bonded to 2 N, and to 3 Rh of the surface; its sort is unchecked against measurements", "r²SCAN": 99.96, "RPBE": 99.98, "PBEsol": 100.01}, {"member": "SiH(NMe2)3", "note": "2p3/2 of Si in C6H18N3Si, bonded to 3 N, and to 2 Rh of the surface; its sort is unchecked against measurements", "r²SCAN": 100.78, "RPBE": 100.77, "PBEsol": 100.73}], "agreement": {"margin": 0.1, "all methods": {"on_each_member's_sign": {"agree": 4, "disagree": 0}, "on_each_pair's_order": {"agree": 6, "disagree": 0}}, "RPBE against r²SCAN": {"on_each_member's_sign": {"agree": 4, "disagree": 0}, "on_each_pair's_order": {"agree": 6, "disagree": 0}, "mean_difference": 0.0375, "mean_absolute_difference_as_percent_of_the_mean_size": 0.0, "mean_absolute_difference_in_changes_between_members_as_percent_of_their_mean_size": 5.4}, "PBEsol against r²SCAN": {"on_each_member's_sign": {"agree": 4, "disagree": 0}, "on_each_pair's_order": {"agree": 6, "disagree": 0}, "mean_difference": 0.08, "mean_absolute_difference_as_percent_of_the_mean_size": 0.1, "mean_absolute_difference_in_changes_between_members_as_percent_of_their_mean_size": 13.7}}}, {"quantity": "shift of the named atom's line from the free molecule's, in eV", "methods_and_checks": ["Plane-wave PAW DFT in VASP 6.6.1, as the difference of total energies with and without a core hole, corrected on a surface for the hole's periodic images. Each functional takes the same structure, which r²SCAN+rVV10 in our DFT code relaxed, mostly from a learned potential's proposal. Each element's binding energies are tied to one measured line, so the functionals' agreement on their size shows little, and it's their changes between members that test them. The runs have a frozen core, and on our test molecules r²SCAN's 2p shifts of Al, Si, P and S were on average 6 to 7% larger than all-electron PySCF's, by up to 0.6 eV, and some metals' were off by as large a share or more. A small shift whose initial- and final-state parts nearly cancel can be off by a larger one. A member with unlike atoms of an element gives the sort that its note names. Unless the quantity names an element, that atom can be of another element from one member to the next, as the one that binds comes first. Outside metals each face has its own zero, its vacuum level, so a change of binding energy between faces includes that of their potentials, and spectra wouldn't show it as it stands. Members can differ in their site and coverage, and their own records have the known errors."], "members": [{"member": "SiH4", "note": "2p3/2 of Si in SiH, bonded to H, and to 3 Rh of the surface; counted from free SiH4's Si bonded to 4 H; its sort is unchecked against measurements", "r²SCAN": -2.87, "RPBE": -2.96, "PBEsol": -2.54}, {"member": "SiH3(NMe2)", "note": "2p3/2 of Si in C2H6NSi, bonded to N, and to 3 Rh of the surface; counted from free SiH3(NMe2)'s Si bonded to 3 H and N; its sort is unchecked against measurements", "r²SCAN": -2.23, "RPBE": -2.29, "PBEsol": -1.91}, {"member": "SiH2(NMe2)2", "note": "2p3/2 of Si in C4H12N2Si, bonded to 2 N, and to 3 Rh of the surface; counted from free SiH2(NMe2)2's Si bonded to 2 H and 2 N; its sort is unchecked against measurements", "r²SCAN": -1.25, "RPBE": -1.31, "PBEsol": -0.98}, {"member": "SiH(NMe2)3", "note": "2p3/2 of Si in C6H18N3Si, bonded to 3 N, and to 2 Rh of the surface; counted from free SiH(NMe2)3's Si bonded to H and 3 N; its sort is unchecked against measurements", "r²SCAN": -0.25, "RPBE": -0.33, "PBEsol": -0.06}], "agreement": {"margin": 0.1, "all methods": {"on_each_member's_sign": {"agree": 3, "disagree": 0, "too_close_to_tell": 1}, "on_each_pair's_order": {"agree": 6, "disagree": 0}}, "RPBE against r²SCAN": {"on_each_member's_sign": {"agree": 4, "disagree": 0}, "on_each_pair's_order": {"agree": 6, "disagree": 0}, "mean_difference": -0.0725, "mean_absolute_difference_as_percent_of_the_mean_size": 4.4, "mean_absolute_difference_in_changes_between_members_as_percent_of_their_mean_size": 1.2}, "PBEsol against r²SCAN": {"on_each_member's_sign": {"agree": 3, "disagree": 0, "too_close_to_tell": 1}, "on_each_pair's_order": {"agree": 6, "disagree": 0}, "mean_difference": 0.278, "mean_absolute_difference_as_percent_of_the_mean_size": 16.8, "mean_absolute_difference_in_changes_between_members_as_percent_of_their_mean_size": 5.3}}}, {"quantity": "shift from the substrate's own line, of a surface atom that the species has changed, in eV", "methods_and_checks": ["Plane-wave PAW DFT in VASP 6.6.1, as the difference of total energies with and without a core hole, corrected on a surface for the hole's periodic images. Each functional takes the same structure, which r²SCAN+rVV10 in our DFT code relaxed, mostly from a learned potential's proposal. Each element's binding energies are tied to one measured line, so the functionals' agreement on their size shows little, and it's their changes between members that test them. The runs have a frozen core, and on our test molecules r²SCAN's 2p shifts of Al, Si, P and S were on average 6 to 7% larger than all-electron PySCF's, by up to 0.6 eV, and some metals' were off by as large a share or more. A small shift whose initial- and final-state parts nearly cancel can be off by a larger one. A member with unlike atoms of an element gives the sort that its note names. Unless the quantity names an element, that atom can be of another element from one member to the next, as the one that binds comes first. Outside metals each face has its own zero, its vacuum level, so a change of binding energy between faces includes that of their potentials, and spectra wouldn't show it as it stands. Members can differ in their site and coverage, and their own records have the known errors."], "members": [{"member": "SiH4", "note": "3d5/2 of surface Rh bonded to H and 9 Rh, and to Si of the species; its sort is unchecked against measurements", "r²SCAN": -0.15, "RPBE": -0.18, "PBEsol": -0.21}, {"member": "SiH3(NMe2)", "note": "3d5/2 of surface Rh bonded to H and 9 Rh, and to Si of the species; its sort is unchecked against measurements", "r²SCAN": -0.17, "RPBE": -0.19, "PBEsol": -0.23}, {"member": "SiH2(NMe2)2", "note": "3d5/2 of surface Rh bonded to 9 Rh, and to N and Si of the species; its sort is unchecked against measurements", "r²SCAN": -0.01, "RPBE": -0.05, "PBEsol": -0.05}, {"member": "SiH(NMe2)3", "note": "3d5/2 of surface Rh bonded to 9 Rh, and to N and Si of the species; its sort is unchecked against measurements", "r²SCAN": 0.0, "RPBE": -0.04, "PBEsol": -0.04}], "agreement": {"margin": 0.1, "all methods": {"on_each_member's_sign": {"agree": 2, "disagree": 0, "too_close_to_tell": 2}, "on_each_pair's_order": {"agree": 4, "disagree": 0, "too_close_to_tell": 2}}, "RPBE against r²SCAN": {"on_each_member's_sign": {"agree": 2, "disagree": 0, "too_close_to_tell": 2}, "on_each_pair's_order": {"agree": 4, "disagree": 0, "too_close_to_tell": 2}, "mean_difference": -0.0325, "mean_absolute_difference_as_percent_of_the_mean_size": null, "mean_absolute_difference_in_changes_between_members_as_percent_of_their_mean_size": 10.8}, "PBEsol against r²SCAN": {"on_each_member's_sign": {"agree": 2, "disagree": 0, "too_close_to_tell": 2}, "on_each_pair's_order": {"agree": 4, "disagree": 0, "too_close_to_tell": 2}, "mean_difference": -0.05, "mean_absolute_difference_as_percent_of_the_mean_size": null, "mean_absolute_difference_in_changes_between_members_as_percent_of_their_mean_size": 12.3}}}, {"quantity": "N 1s binding energy from the Fermi level, in eV", "methods_and_checks": ["Plane-wave PAW DFT in VASP 6.6.1, as the difference of total energies with and without a core hole, corrected on a surface for the hole's periodic images. Each functional takes the same structure, which r²SCAN+rVV10 in our DFT code relaxed, mostly from a learned potential's proposal. Each element's binding energies are tied to one measured line, so the functionals' agreement on their size shows little, and it's their changes between members that test them. The runs have a frozen core, and on our test molecules r²SCAN's 2p shifts of Al, Si, P and S were on average 6 to 7% larger than all-electron PySCF's, by up to 0.6 eV, and some metals' were off by as large a share or more. A small shift whose initial- and final-state parts nearly cancel can be off by a larger one. A member with unlike atoms of an element gives the sort that its note names. Unless the quantity names an element, that atom can be of another element from one member to the next, as the one that binds comes first. Outside metals each face has its own zero, its vacuum level, so a change of binding energy between faces includes that of their potentials, and spectra wouldn't show it as it stands. Members can differ in their site and coverage, and their own records have the known errors."], "members": [{"member": "SiH3(NMe2)", "note": "1s of N in C2H6NSi, bonded to 2 C and Si; its sort is unchecked against measurements", "r²SCAN": 398.31, "RPBE": 398.37, "PBEsol": 398.45}, {"member": "SiH2(NMe2)2", "note": "1s of N in C4H12N2Si, bonded to 2 C and Si, and to Rh of the surface; its sort is unchecked against measurements", "r²SCAN": 398.88, "RPBE": 398.91, "PBEsol": 399.03}, {"member": "SiH(NMe2)3", "note": "1s of N in C6H18N3Si, bonded to 2 C and Si, and to Rh of the surface; its sort is unchecked against measurements", "r²SCAN": 398.98, "RPBE": 398.98, "PBEsol": 399.09}], "agreement": {"margin": 0.1, "all methods": {"on_each_member's_sign": {"agree": 3, "disagree": 0}, "on_each_pair's_order": {"agree": 2, "disagree": 0, "too_close_to_tell": 1}}, "RPBE against r²SCAN": {"on_each_member's_sign": {"agree": 3, "disagree": 0}, "on_each_pair's_order": {"agree": 2, "disagree": 0, "too_close_to_tell": 1}, "mean_difference": 0.03, "mean_absolute_difference_as_percent_of_the_mean_size": 0.0, "mean_absolute_difference_in_changes_between_members_as_percent_of_their_mean_size": 9.0}, "PBEsol against r²SCAN": {"on_each_member's_sign": {"agree": 3, "disagree": 0}, "on_each_pair's_order": {"agree": 2, "disagree": 0, "too_close_to_tell": 1}, "mean_difference": 0.133, "mean_absolute_difference_as_percent_of_the_mean_size": 0.0, "mean_absolute_difference_in_changes_between_members_as_percent_of_their_mean_size": 6.0}}}, {"quantity": "C 1s binding energy from the Fermi level, in eV", "methods_and_checks": ["Plane-wave PAW DFT in VASP 6.6.1, as the difference of total energies with and without a core hole, corrected on a surface for the hole's periodic images. Each functional takes the same structure, which r²SCAN+rVV10 in our DFT code relaxed, mostly from a learned potential's proposal. Each element's binding energies are tied to one measured line, so the functionals' agreement on their size shows little, and it's their changes between members that test them. The runs have a frozen core, and on our test molecules r²SCAN's 2p shifts of Al, Si, P and S were on average 6 to 7% larger than all-electron PySCF's, by up to 0.6 eV, and some metals' were off by as large a share or more. A small shift whose initial- and final-state parts nearly cancel can be off by a larger one. A member with unlike atoms of an element gives the sort that its note names. Unless the quantity names an element, that atom can be of another element from one member to the next, as the one that binds comes first. Outside metals each face has its own zero, its vacuum level, so a change of binding energy between faces includes that of their potentials, and spectra wouldn't show it as it stands. Members can differ in their site and coverage, and their own records have the known errors."], "members": [{"member": "SiH3(NMe2)", "note": "1s of C in C2H6NSi, bonded to 3 H and N; its own record has a doubt; its sort is unchecked against measurements. With a hole in every cell the work function is under 2 eV, so the species probably draws too many electrons.", "r²SCAN": 285.81, "RPBE": 285.86, "PBEsol": 285.73}, {"member": "SiH2(NMe2)2", "note": "1s of C in C4H12N2Si, bonded to 3 H and N; its own record has a doubt; its sort is unchecked against measurements. With a hole in every cell the work function is under 2 eV, so the species probably draws too many electrons.", "r²SCAN": 286.15, "RPBE": 286.15, "PBEsol": 286.06}, {"member": "SiH(NMe2)3", "note": "1s of C in C6H18N3Si, bonded to 3 H and N; the mean of 1 at 285.46 and 5 at 285.52 in r²SCAN; its own record has a doubt; its sort is unchecked against measurements. With a hole in every cell the work function is under 2 eV, so the species probably draws too many electrons.", "r²SCAN": 285.51, "RPBE": 285.47, "PBEsol": 285.38}], "agreement": {"margin": 0.1, "all methods": {"on_each_member's_sign": {"agree": 3, "disagree": 0}, "on_each_pair's_order": {"agree": 3, "disagree": 0}}, "RPBE against r²SCAN": {"on_each_member's_sign": {"agree": 3, "disagree": 0}, "on_each_pair's_order": {"agree": 3, "disagree": 0}, "mean_difference": 0.00333, "mean_absolute_difference_as_percent_of_the_mean_size": 0.0, "mean_absolute_difference_in_changes_between_members_as_percent_of_their_mean_size": 14.1}, "PBEsol against r²SCAN": {"on_each_member's_sign": {"agree": 3, "disagree": 0}, "on_each_pair's_order": {"agree": 3, "disagree": 0}, "mean_difference": -0.1, "mean_absolute_difference_as_percent_of_the_mean_size": 0.0, "mean_absolute_difference_in_changes_between_members_as_percent_of_their_mean_size": 7.8}}}]}